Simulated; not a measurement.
{"material": "amorphous MgSiO₃ on GaN", "family": "amorphous insulators on GaN and silicon carbide", "design": {"channel": "GaN", "host": "Si", "guest": "Mg", "share": 0.5, "nitrogen": 0}, "what": "one periodic stack of amorphous MgSiO₃ and GaN(0001), with two interfaces", "formula": "Ga120Mg26H18N120O87Si26", "method": "Quenched from the melt with the learned potential PET-MAD, and partly relaxed in r²SCAN with the channel's inner planes held. The barriers use this stack's line-up, HSE06 edges for the channel, and dielectric-dependent PBE0 edges for the vibrating glass. The channel is two mirrored halves, whose backs are capped with hydrogen and face each other across a gap.", "check_against_measurements": {"summary": "Barriers for holes were compared with 18 photoemission values from three groups, mostly of simple oxides on GaN. A change of insulator within one group's values was 0.63 eV off, against 1.03 eV for predicting no change, but among the metal oxides alone it was hardly better than predicting no change. Barriers for electrons failed the same check (1.6 eV off, no better than no change), and oxynitrides, the interface's own dipole and the other properties are unchecked.", "properties": {"barrier for holes": {"bar": "missed, with an error in a change of 0.63 eV, where 0.5 was allowed and predicting no change gives 1.03", "least_change_taken_as_resolved": "0.65 eV"}}, "failed": {"barrier for electrons": "an error in a change of 1.63 eV, against a bar of 0.50 and 1.60 for predicting no change"}}, "known_limit": "Against 12 measured cases on GaN and SiC, ten of this method's conduction edges were within about 0.8 eV, as often high as low. MgO's was about 3 eV too low, and that of an oxide of Al and Ti 1.5 eV too high. So a change in the barrier for electrons between insulators was no better than predicting none.", "caveats": ["By our own rule, a cell is partly crystallised if its cations' strongest Bragg peak is over half a perfect crystal's. Glassy ones have 0.15 to 0.4 of it, and some lie between.", "The hybrid's gaps of these glasses can miss those of real films by about 2 eV either way. Silica's is 9.9 eV against a measured 8.9 (Afanas'ev and Stesmans, 2000), and MgO's barriers on GaN are 2.3 eV for holes and 0.1 for electrons, against a measured 1.2 and 2.8 (Supardan and colleagues, 2019)."], "against_photoemission": "This very pair wasn't compared. In the check's MgO on GaN, the insulator's conduction edge over the channel's valence edge is 2.91 eV below one group's measured value, and the barrier for holes is 1.12 eV above one group's measured value. In the check's SiO₂ on GaN, the barrier for holes is within 0.1 eV of the median of 2 series of measurements (whose values span 1.2 eV). This design may miss by another amount.", "quench_ps": 13.8, "partly_crystallised": false, "strongest_bragg_peak_of_the_cations": 0.249, "barriers_ev": {"electrons": 3.488, "holes": 1.218}, "r2scan_gap_at_one_k_point_ev": 1.242, "largest_force_left_ev_angstrom": 0.133, "structure_from_learned_potential": {"lattice_angstrom": [[9.567, 5.524, 0.0], [-9.567, 5.524, 0.0], [0.0, 0.0, 47.158]], "sites_fractional": [["Ga", 0.9979, 0.4987, 0.5952], ["Ga", 0.1705, 0.8329, 0.5968], ["Ga", 0.0074, 0.0001, 0.5942], ["Ga", 0.1627, 0.3267, 0.5951], ["Ga", 0.3414, 0.6634, 0.5969], ["Ga", 0.3365, 0.1667, 0.5922], ["Ga", 0.498, 0.4952, 0.5923], ["Ga", 0.6755, 0.8434, 0.5947], ["Ga", 0.4981, 0.9992, 0.5952], ["Ga", 0.6672, 0.3329, 0.5913], ["Ga", 0.8319, 0.6644, 0.5955], ["Ga", 0.8325, 0.1675, 0.5929], ["N", 0.172, 0.6651, 0.5839], ["N", 0.3314, 0.9968, 0.5807], ["N", 0.1697, 0.1663, 0.5801], ["N", 0.3299, 0.4944, 0.5815], ["N", 0.5037, 0.8331, 0.5821], ["N", 0.5026, 0.3341, 0.5787], ["N", 0.6666, 0.6698, 0.5826], ["N", 0.8416, 0.003, 0.5807], ["N", 0.6626, 0.1645, 0.5803], ["N", 0.8338, 0.5013, 0.5801], ["N", 0.0011, 0.8287, 0.5826], ["N", 0.9997, 0.3345, 0.5813], ["Ga", 0.1678, 0.6667, 0.541], ["Ga", 0.3329, 0.9991, 0.5397], ["Ga", 0.167, 0.1669, 0.5393], ["Ga", 0.3321, 0.4992, 0.54], ["Ga", 0.5002, 0.8331, 0.5403], ["Ga", 0.5001, 0.3333, 0.5383], ["Ga", 0.6672, 0.6676, 0.5402], ["Ga", 0.8346, 0.0001, 0.5395], ["Ga", 0.6655, 0.1658, 0.5392], ["Ga", 0.8338, 0.5006, 0.5393], ["Ga", 0.0006, 0.8326, 0.5404], ["Ga", 0.0003, 0.3339, 0.5399], ["N", 0.0, 0.5, 0.5263], ["N", 0.1667, 0.8333, 0.5263], ["N", 0.0, 0.0, 0.5263], ["N", 0.1667, 0.3333, 0.5263], ["N", 0.3333, 0.6667, 0.5263], ["N", 0.3333, 0.1667, 0.5263], ["N", 0.5, 0.5, 0.5263], ["N", 0.6667, 0.8333, 0.5263], ["N", 0.5, 0.0, 0.5263], ["N", 0.6667, 0.3333, 0.5263], ["N", 0.8333, 0.6667, 0.5263], ["N", 0.8333, 0.1667, 0.5263], ["Ga", 0.0, 0.5, 0.4848], ["Ga", 0.1667, 0.8333, 0.4848], ["Ga", 0.0, 0.0, 0.4848], ["Ga", 0.1667, 0.3333, 0.4848], ["Ga", 0.3333, 0.6667, 0.4848], ["Ga", 0.3333, 0.1667, 0.4848], ["Ga", 0.5, 0.5, 0.4848], ["Ga", 0.6667, 0.8333, 0.4848], ["Ga", 0.5, 0.0, 0.4848], ["Ga", 0.6667, 0.3333, 0.4848], ["Ga", 0.8333, 0.6667, 0.4848], ["Ga", 0.8333, 0.1667, 0.4848], ["N", 0.1667, 0.6667, 0.4713], ["N", 0.3333, 1.0, 0.4713], ["N", 0.1667, 0.1667, 0.4713], ["N", 0.3333, 0.5, 0.4713], ["N", 0.5, 0.8333, 0.4713], ["N", 0.5, 0.3333, 0.4713], ["N", 0.6667, 0.6667, 0.4713], ["N", 0.8333, 1.0, 0.4713], ["N", 0.6667, 0.1667, 0.4713], ["N", 0.8333, 0.5, 0.4713], ["N", 0.0, 0.8333, 0.4713], ["N", 1.0, 0.3333, 0.4713], ["Ga", 0.1667, 0.6667, 0.4298], ["Ga", 0.3333, 1.0, 0.4298], ["Ga", 0.1667, 0.1667, 0.4298], ["Ga", 0.3333, 0.5, 0.4298], ["Ga", 0.5, 0.8333, 0.4298], ["Ga", 0.5, 0.3333, 0.4298], ["Ga", 0.6667, 0.6667, 0.4298], ["Ga", 0.8333, 1.0, 0.4298], ["Ga", 0.6667, 0.1667, 0.4298], ["Ga", 0.8333, 0.5, 0.4298], ["Ga", 0.0, 0.8333, 0.4298], ["Ga", 1.0, 0.3333, 0.4298], ["N", 0.0, 0.5, 0.4162], ["N", 0.1667, 0.8333, 0.4162], ["N", 0.0, 0.0, 0.4162], ["N", 0.1667, 0.3333, 0.4162], ["N", 0.3333, 0.6667, 0.4162], ["N", 0.3333, 0.1667, 0.4162], ["N", 0.5, 0.5, 0.4162], ["N", 0.6667, 0.8333, 0.4162], ["N", 0.5, 0.0, 0.4162], ["N", 0.6667, 0.3333, 0.4162], ["N", 0.8333, 0.6667, 0.4162], ["N", 0.8333, 0.1667, 0.4162], ["Ga", 0.0, 0.5, 0.3747], ["Ga", 0.1667, 0.8333, 0.3747], ["Ga", 0.0, 0.0, 0.3747], ["Ga", 0.1667, 0.3333, 0.3747], ["Ga", 0.3333, 0.6667, 0.3747], ["Ga", 0.3333, 0.1667, 0.3747], ["Ga", 0.5, 0.5, 0.3747], ["Ga", 0.6667, 0.8333, 0.3747], ["Ga", 0.5, 0.0, 0.3747], ["Ga", 0.6667, 0.3333, 0.3747], ["Ga", 0.8333, 0.6667, 0.3747], ["Ga", 0.8333, 0.1667, 0.3747], ["N", 0.1667, 0.6667, 0.3611], ["N", 0.3333, 1.0, 0.3611], ["N", 0.1667, 0.1667, 0.3611], ["N", 0.3333, 0.5, 0.3611], ["N", 0.5, 0.8333, 0.3611], ["N", 0.5, 0.3333, 0.3611], ["N", 0.6667, 0.6667, 0.3611], ["N", 0.8333, 1.0, 0.3611], ["N", 0.6667, 0.1667, 0.3611], ["N", 0.8333, 0.5, 0.3611], ["N", 0.0, 0.8333, 0.3611], ["N", 1.0, 0.3333, 0.3611], ["H", 0.3333, 1.0, 0.3395], ["H", 0.1667, 0.1667, 0.3395], ["H", 0.3333, 0.5, 0.3395], ["H", 0.5, 0.8333, 0.3395], ["H", 0.6667, 0.6667, 0.3395], ["H", 0.6667, 0.1667, 0.3395], ["H", 0.8333, 0.5, 0.3395], ["H", 0.0, 0.8333, 0.3395], ["H", 1.0, 0.3333, 0.3395], ["Ga", 0.9834, 0.484, 0.0012], ["Ga", 0.1676, 0.8271, 0.0026], ["Ga", 0.006, 0.9962, 0.9986], ["Ga", 0.1673, 0.3313, 0.9993], ["Ga", 0.3326, 0.6603, 0.003], ["Ga", 0.3371, 0.1638, 0.9998], ["Ga", 0.5035, 0.4979, 0.0012], ["Ga", 0.6689, 0.8354, 0.995], ["Ga", 0.4957, 0.9921, 0.0003], ["Ga", 0.6706, 0.3371, 0.9958], ["Ga", 0.8317, 0.668, 0.0082], ["Ga", 0.8353, 0.1596, 0.0007], ["N", 0.1577, 0.6526, 0.0139], ["N", 0.3325, 0.9942, 0.015], ["N", 0.1678, 0.1654, 0.0128], ["N", 0.3344, 0.4947, 0.0139], ["N", 0.5029, 0.83, 0.0134], ["N", 0.503, 0.3319, 0.014], ["N", 0.6666, 0.6712, 0.0136], ["N", 0.8367, 0.9939, 0.0128], ["N", 0.6647, 0.1639, 0.011], ["N", 0.8276, 0.5004, 0.0151], ["N", 0.0026, 0.8309, 0.0144], ["N", 0.001, 0.3286, 0.0141], ["Ga", 0.1652, 0.6644, 0.0555], ["Ga", 0.3342, 0.0003, 0.0556], ["Ga", 0.1671, 0.1667, 0.0544], ["Ga", 0.3331, 0.4984, 0.0553], ["Ga", 0.5019, 0.834, 0.0548], ["Ga", 0.5007, 0.3328, 0.0548], ["Ga", 0.6646, 0.6681, 0.0556], ["Ga", 0.8335, 0.9984, 0.0542], ["Ga", 0.6661, 0.1669, 0.0539], ["Ga", 0.8319, 0.4979, 0.0564], ["Ga", 0.0019, 0.8353, 0.0563], ["Ga", 0.0008, 0.3324, 0.0553], ["N", 0.0, 0.5, 0.0686], ["N", 0.1667, 0.8333, 0.0686], ["N", 0.0, 0.0, 0.0686], ["N", 0.1667, 0.3333, 0.0686], ["N", 0.3333, 0.6667, 0.0686], ["N", 0.3333, 0.1667, 0.0686], ["N", 0.5, 0.5, 0.0686], ["N", 0.6667, 0.8333, 0.0686], ["N", 0.5, 0.0, 0.0686], ["N", 0.6667, 0.3333, 0.0686], ["N", 0.8333, 0.6667, 0.0686], ["N", 0.8333, 0.1667, 0.0686], ["Ga", 0.0, 0.5, 0.1101], ["Ga", 0.1667, 0.8333, 0.1101], ["Ga", 0.0, 0.0, 0.1101], ["Ga", 0.1667, 0.3333, 0.1101], ["Ga", 0.3333, 0.6667, 0.1101], ["Ga", 0.3333, 0.1667, 0.1101], ["Ga", 0.5, 0.5, 0.1101], ["Ga", 0.6667, 0.8333, 0.1101], ["Ga", 0.5, 0.0, 0.1101], ["Ga", 0.6667, 0.3333, 0.1101], ["Ga", 0.8333, 0.6667, 0.1101], ["Ga", 0.8333, 0.1667, 0.1101], ["N", 0.1667, 0.6667, 0.1237], ["N", 0.3333, 1.0, 0.1237], ["N", 0.1667, 0.1667, 0.1237], ["N", 0.3333, 0.5, 0.1237], ["N", 0.5, 0.8333, 0.1237], ["N", 0.5, 0.3333, 0.1237], ["N", 0.6667, 0.6667, 0.1237], ["N", 0.8333, 1.0, 0.1237], ["N", 0.6667, 0.1667, 0.1237], ["N", 0.8333, 0.5, 0.1237], ["N", 0.0, 0.8333, 0.1237], ["N", 1.0, 0.3333, 0.1237], ["Ga", 0.1667, 0.6667, 0.1652], ["Ga", 0.3333, 1.0, 0.1652], ["Ga", 0.1667, 0.1667, 0.1652], ["Ga", 0.3333, 0.5, 0.1652], ["Ga", 0.5, 0.8333, 0.1652], ["Ga", 0.5, 0.3333, 0.1652], ["Ga", 0.6667, 0.6667, 0.1652], ["Ga", 0.8333, 1.0, 0.1652], ["Ga", 0.6667, 0.1667, 0.1652], ["Ga", 0.8333, 0.5, 0.1652], ["Ga", 0.0, 0.8333, 0.1652], ["Ga", 1.0, 0.3333, 0.1652], ["N", 0.0, 0.5, 0.1788], ["N", 0.1667, 0.8333, 0.1788], ["N", 0.0, 0.0, 0.1788], ["N", 0.1667, 0.3333, 0.1788], ["N", 0.3333, 0.6667, 0.1788], ["N", 0.3333, 0.1667, 0.1788], ["N", 0.5, 0.5, 0.1788], ["N", 0.6667, 0.8333, 0.1788], ["N", 0.5, 0.0, 0.1788], ["N", 0.6667, 0.3333, 0.1788], ["N", 0.8333, 0.6667, 0.1788], ["N", 0.8333, 0.1667, 0.1788], ["Ga", 0.0, 0.5, 0.2203], ["Ga", 0.1667, 0.8333, 0.2203], ["Ga", 0.0, 0.0, 0.2203], ["Ga", 0.1667, 0.3333, 0.2203], ["Ga", 0.3333, 0.6667, 0.2203], ["Ga", 0.3333, 0.1667, 0.2203], ["Ga", 0.5, 0.5, 0.2203], ["Ga", 0.6667, 0.8333, 0.2203], ["Ga", 0.5, 0.0, 0.2203], ["Ga", 0.6667, 0.3333, 0.2203], ["Ga", 0.8333, 0.6667, 0.2203], ["Ga", 0.8333, 0.1667, 0.2203], ["N", 0.1667, 0.6667, 0.2339], ["N", 0.3333, 1.0, 0.2339], ["N", 0.1667, 0.1667, 0.2339], ["N", 0.3333, 0.5, 0.2339], ["N", 0.5, 0.8333, 0.2339], ["N", 0.5, 0.3333, 0.2339], ["N", 0.6667, 0.6667, 0.2339], ["N", 0.8333, 1.0, 0.2339], ["N", 0.6667, 0.1667, 0.2339], ["N", 0.8333, 0.5, 0.2339], ["N", 0.0, 0.8333, 0.2339], ["N", 1.0, 0.3333, 0.2339], ["H", 0.3333, 1.0, 0.2555], ["H", 0.1667, 0.1667, 0.2555], ["H", 0.3333, 0.5, 0.2555], ["H", 0.5, 0.8333, 0.2555], ["H", 0.6667, 0.6667, 0.2555], ["H", 0.6667, 0.1667, 0.2555], ["H", 0.8333, 0.5, 0.2555], ["H", 0.0, 0.8333, 0.2555], ["H", 1.0, 0.3333, 0.2555], ["Si", 0.5654, 0.4411, 0.9401], ["O", 0.4195, 0.3206, 0.8206], ["O", 0.2535, 0.6715, 0.8723], ["O", 0.6631, 0.3583, 0.6324], ["Si", 0.9087, 0.3363, 0.7457], ["Si", 0.3388, 0.8993, 0.6544], ["O", 0.3082, 0.9755, 0.8635], ["O", 0.5277, 0.9027, 0.8923], ["Mg", 0.3518, 0.164, 0.6997], ["O", 0.5955, 0.3356, 0.9593], ["Mg", 0.0316, 0.16, 0.7773], ["O", 0.4525, 0.6608, 0.9066], ["Mg", 0.6316, 0.8209, 0.9168], ["O", 0.294, 0.8459, 0.8161], ["O", 0.947, 0.636, 0.7722], ["O", 0.2133, 0.4406, 0.9076], ["O", 0.7154, 0.6957, 0.7745], ["O", 0.9213, 0.0922, 0.6677], ["O", 0.6732, 0.5817, 0.7075], ["O", 0.8717, 0.4731, 0.8844], ["Mg", 0.1239, 0.9456, 0.6645], ["Si", 0.3157, 0.0889, 0.8872], ["Mg", 0.3623, 0.788, 0.783], ["Mg", 0.4948, 0.1437, 0.9409], ["Si", 0.0697, 0.9771, 0.7274], ["O", 0.909, 0.2426, 0.7723], ["O", 0.8212, 0.4743, 0.679], ["O", 0.2842, 0.7682, 0.9191], ["O", 0.4723, 0.1505, 0.9001], ["O", 0.7599, 0.0509, 0.7274], ["O", 0.696, 0.3899, 0.824], ["O", 0.4538, 0.9555, 0.9605], ["O", 0.9996, 0.89, 0.6977], ["O", 0.5497, 0.8092, 0.7778], ["O", 0.7797, 0.1329, 0.6295], ["Si", 0.5686, 0.6439, 0.711], ["O", 0.9557, 0.8492, 0.749], ["O", 0.9844, 0.6799, 0.9152], ["Mg", 0.8313, 0.0587, 0.8451], ["O", 0.5292, 0.5352, 0.9627], ["Si", 0.5944, 0.2207, 0.7541], ["O", 0.2622, 0.591, 0.8039], ["O", 0.51, 0.4761, 0.6317], ["O", 0.4769, 0.1219, 0.8208], ["O", 0.7625, 0.3398, 0.7438], ["O", 0.5001, 0.3268, 0.6773], ["Mg", 0.3445, 0.4056, 0.8832], ["O", 0.4672, 0.9689, 0.633], ["O", 0.0156, 0.6375, 0.7175], ["O", 0.6704, 0.8102, 0.7069], ["O", 0.0007, 0.8957, 0.862], ["Si", 0.8377, 0.8259, 0.8746], ["O", 0.197, 0.0247, 0.8208], ["O", 0.8132, 0.6342, 0.635], ["O", 0.8675, 0.1619, 0.9619], ["O", 0.1256, 0.2856, 0.6327], ["O", 0.184, 0.3338, 0.7965], ["Si", 0.0312, 0.9545, 0.8299], ["O", 0.0146, 0.0932, 0.8273], ["O", 0.0467, 0.4863, 0.7565], ["Si", 0.5024, 0.3331, 0.644], ["O", 0.1812, 0.1525, 0.6766], ["Mg", 0.3141, 0.8956, 0.7211], ["O", 0.0474, 0.1676, 0.9212], ["O", 0.3347, 0.6735, 0.9636], ["O", 0.1771, 0.8023, 0.9638], ["Si", 0.8179, 0.4948, 0.6455], ["O", 0.0566, 0.1123, 0.7361], ["Si", 0.3181, 0.8046, 0.9521], ["Mg", 0.8848, 0.0033, 0.9404], ["Mg", 0.063, 0.4279, 0.7955], ["O", 0.5187, 0.2179, 0.7245], ["Mg", 0.1876, 0.6574, 0.8341], ["O", 0.7091, 0.8627, 0.6354], ["O", 0.0235, 0.9721, 0.9604], ["O", 0.854, 0.9745, 0.7804], ["Mg", 0.01, 0.4893, 0.6903], ["Si", 0.6316, 0.9378, 0.7089], ["O", 0.4916, 0.6027, 0.7413], ["Si", 0.0807, 0.1518, 0.6522], ["Si", 0.3261, 0.6216, 0.667], ["O", 0.5585, 0.3063, 0.7771], ["O", 0.3167, 0.9864, 0.6796], ["O", 0.4281, 0.3864, 0.9204], ["O", 0.4819, 0.8882, 0.7207], ["Si", 0.0613, 0.6426, 0.7508], ["O", 0.7536, 0.8668, 0.8531], ["O", 0.99, 0.5029, 0.8252], ["Si", 0.8369, 0.2761, 0.9454], ["Mg", 0.075, 0.8535, 0.9348], ["Mg", 0.8569, 0.5532, 0.8065], ["O", 0.189, 0.845, 0.6364], ["O", 0.2047, 0.0086, 0.9125], ["Si", 0.7634, 0.018, 0.6516], ["Mg", 0.3686, 0.5297, 0.9389], ["Mg", 0.8788, 0.7025, 0.7139], ["O", 0.46, 0.6095, 0.6832], ["O", 0.3803, 0.1944, 0.6298], ["Mg", 0.0785, 0.5694, 0.9005], ["O", 0.6934, 0.8619, 0.957], ["Mg", 0.6209, 0.109, 0.8881], ["Mg", 0.5844, 0.6634, 0.6482], ["O", 0.1879, 0.3595, 0.9595], ["O", 0.178, 0.5031, 0.6755], ["Si", 0.5545, 0.6676, 0.773], ["O", 0.8263, 0.8772, 0.9065], ["O", 0.3904, 0.6419, 0.6342], ["O", 0.9491, 0.4868, 0.6328], ["O", 0.3344, 0.7712, 0.6724], ["Mg", 0.1974, 0.1415, 0.9385], ["O", 0.7894, 0.6597, 0.8757], ["O", 0.6546, 0.9951, 0.6761], ["O", 0.9397, 0.826, 0.8075], ["O", 0.5781, 0.0824, 0.7673], ["O", 0.6977, 0.1921, 0.9277], ["Si", 0.3154, 0.4771, 0.8112], ["Mg", 0.7019, 0.0088, 0.7673], ["O", 0.0445, 0.0119, 0.6328], ["Si", 0.8354, 0.5825, 0.8995], ["O", 0.4668, 0.5489, 0.7958], ["Mg", 0.8259, 0.3652, 0.8494], ["Si", 0.8659, 0.8363, 0.7779], ["O", 0.2243, 0.7601, 0.7536], ["Mg", 0.6548, 0.3904, 0.7048], ["O", 0.7098, 0.5314, 0.9229], ["O", 0.982, 0.3751, 0.9274], ["O", 0.2985, 0.4418, 0.8447], ["Si", 0.1009, 0.3263, 0.9285], ["Si", 0.384, 0.7531, 0.8939], ["Si", 0.3259, 0.9924, 0.8295], ["Mg", 0.9419, 0.1439, 0.7093], ["O", 0.335, 0.1412, 0.9625], ["O", 0.9539, 0.3222, 0.714], ["O", 0.2293, 0.0154, 0.7293], ["O", 0.8506, 0.3859, 0.9706], ["O", 0.7674, 0.1753, 0.8592], ["Mg", 0.2343, 0.232, 0.8344], ["O", 0.2833, 0.2053, 0.8738], ["Si", 0.5373, 0.2893, 0.8116]]}, "structure_after_r2scan": {"lattice_angstrom": [[9.567, 5.524, 0.0], [-9.567, 5.524, 0.0], [0.0, 0.0, 47.158]], "sites_fractional": [["Ga", 0.9975, 0.4982, 0.5952], ["Ga", 0.1702, 0.8337, 0.5971], ["Ga", 0.0069, 0.0002, 0.5946], ["Ga", 0.1624, 0.3267, 0.5953], ["Ga", 0.3405, 0.6634, 0.5971], ["Ga", 0.3363, 0.1668, 0.5925], ["Ga", 0.4982, 0.4958, 0.5926], ["Ga", 0.6751, 0.8434, 0.5952], ["Ga", 0.4976, 0.9991, 0.5957], ["Ga", 0.6667, 0.3329, 0.5914], ["Ga", 0.8321, 0.6641, 0.5957], ["Ga", 0.8321, 0.1674, 0.5933], ["N", 0.1715, 0.6653, 0.5839], ["N", 0.3315, 0.9972, 0.5808], ["N", 0.1694, 0.1661, 0.5802], ["N", 0.33, 0.4946, 0.5815], ["N", 0.5034, 0.8332, 0.5822], ["N", 0.5026, 0.3346, 0.5788], ["N", 0.6671, 0.6702, 0.5826], ["N", 0.8411, 0.0028, 0.5809], ["N", 0.6623, 0.1647, 0.5804], ["N", 0.8333, 0.501, 0.58], ["N", 0.001, 0.8291, 0.5826], ["N", 0.9994, 0.3341, 0.5813], ["Ga", 0.1679, 0.6669, 0.5412], ["Ga", 0.333, 0.9992, 0.5399], ["Ga", 0.1669, 0.1669, 0.5396], ["Ga", 0.332, 0.4991, 0.5402], ["Ga", 0.5003, 0.8332, 0.5406], ["Ga", 0.5001, 0.3334, 0.5385], ["Ga", 0.6674, 0.6678, 0.5404], ["Ga", 0.8346, 0.0002, 0.5398], ["Ga", 0.6653, 0.1657, 0.5395], ["Ga", 0.8337, 0.5007, 0.5394], ["Ga", 0.0006, 0.8327, 0.5407], ["Ga", 0.0002, 0.3338, 0.5401], ["N", 0.0, 0.5, 0.5263], ["N", 0.1667, 0.8333, 0.5263], ["N", 0.0, 0.0, 0.5263], ["N", 0.1667, 0.3333, 0.5263], ["N", 0.3333, 0.6667, 0.5263], ["N", 0.3333, 0.1667, 0.5263], ["N", 0.5, 0.5, 0.5263], ["N", 0.6667, 0.8333, 0.5263], ["N", 0.5, 0.0, 0.5263], ["N", 0.6667, 0.3333, 0.5263], ["N", 0.8333, 0.6667, 0.5263], ["N", 0.8333, 0.1667, 0.5263], ["Ga", 0.0, 0.5, 0.4848], ["Ga", 0.1667, 0.8333, 0.4848], ["Ga", 0.0, 0.0, 0.4848], ["Ga", 0.1667, 0.3333, 0.4848], ["Ga", 0.3333, 0.6667, 0.4848], ["Ga", 0.3333, 0.1667, 0.4848], ["Ga", 0.5, 0.5, 0.4848], ["Ga", 0.6667, 0.8333, 0.4848], ["Ga", 0.5, 0.0, 0.4848], ["Ga", 0.6667, 0.3333, 0.4848], ["Ga", 0.8333, 0.6667, 0.4848], ["Ga", 0.8333, 0.1667, 0.4848], ["N", 0.1667, 0.6667, 0.4713], ["N", 0.3333, 1.0, 0.4713], ["N", 0.1667, 0.1667, 0.4713], ["N", 0.3333, 0.5, 0.4713], ["N", 0.5, 0.8333, 0.4713], ["N", 0.5, 0.3333, 0.4713], ["N", 0.6667, 0.6667, 0.4713], ["N", 0.8333, 1.0, 0.4713], ["N", 0.6667, 0.1667, 0.4713], ["N", 0.8333, 0.5, 0.4713], ["N", 0.0, 0.8333, 0.4713], ["N", 1.0, 0.3333, 0.4713], ["Ga", 0.1667, 0.6667, 0.4298], ["Ga", 0.3333, 1.0, 0.4298], ["Ga", 0.1667, 0.1667, 0.4298], ["Ga", 0.3333, 0.5, 0.4298], ["Ga", 0.5, 0.8333, 0.4298], ["Ga", 0.5, 0.3333, 0.4298], ["Ga", 0.6667, 0.6667, 0.4298], ["Ga", 0.8333, 1.0, 0.4298], ["Ga", 0.6667, 0.1667, 0.4298], ["Ga", 0.8333, 0.5, 0.4298], ["Ga", 0.0, 0.8333, 0.4298], ["Ga", 1.0, 0.3333, 0.4298], ["N", 0.0, 0.5, 0.4162], ["N", 0.1667, 0.8333, 0.4162], ["N", 0.0, 0.0, 0.4162], ["N", 0.1667, 0.3333, 0.4162], ["N", 0.3333, 0.6667, 0.4162], ["N", 0.3333, 0.1667, 0.4162], ["N", 0.5, 0.5, 0.4162], ["N", 0.6667, 0.8333, 0.4162], ["N", 0.5, 0.0, 0.4162], ["N", 0.6667, 0.3333, 0.4162], ["N", 0.8333, 0.6667, 0.4162], ["N", 0.8333, 0.1667, 0.4162], ["Ga", 0.0, 0.5, 0.3747], ["Ga", 0.1667, 0.8333, 0.3747], ["Ga", 0.0, 0.0, 0.3747], ["Ga", 0.1667, 0.3333, 0.3747], ["Ga", 0.3333, 0.6667, 0.3747], ["Ga", 0.3333, 0.1667, 0.3747], ["Ga", 0.5, 0.5, 0.3747], ["Ga", 0.6667, 0.8333, 0.3747], ["Ga", 0.5, 0.0, 0.3747], ["Ga", 0.6667, 0.3333, 0.3747], ["Ga", 0.8333, 0.6667, 0.3747], ["Ga", 0.8333, 0.1667, 0.3747], ["N", 0.1667, 0.6667, 0.3611], ["N", 0.3333, 1.0, 0.3611], ["N", 0.1667, 0.1667, 0.3611], ["N", 0.3333, 0.5, 0.3611], ["N", 0.5, 0.8333, 0.3611], ["N", 0.5, 0.3333, 0.3611], ["N", 0.6667, 0.6667, 0.3611], ["N", 0.8333, 1.0, 0.3611], ["N", 0.6667, 0.1667, 0.3611], ["N", 0.8333, 0.5, 0.3611], ["N", 0.0, 0.8333, 0.3611], ["N", 1.0, 0.3333, 0.3611], ["H", 0.3333, 1.0, 0.3395], ["H", 0.1667, 0.1667, 0.3395], ["H", 0.3333, 0.5, 0.3395], ["H", 0.5, 0.8333, 0.3395], ["H", 0.6667, 0.6667, 0.3395], ["H", 0.6667, 0.1667, 0.3395], ["H", 0.8333, 0.5, 0.3395], ["H", 0.0, 0.8333, 0.3395], ["H", 1.0, 0.3333, 0.3395], ["Ga", 0.983, 0.4869, 0.0009], ["Ga", 0.1679, 0.8306, 0.0024], ["Ga", 0.0057, 0.9994, 0.9984], ["Ga", 0.1672, 0.3351, 0.9993], ["Ga", 0.3323, 0.6636, 0.0026], ["Ga", 0.337, 0.1673, 0.9996], ["Ga", 0.5039, 0.5014, 0.001], ["Ga", 0.6688, 0.8387, 0.9946], ["Ga", 0.496, 0.9958, 0.0002], ["Ga", 0.6708, 0.341, 0.9954], ["Ga", 0.8323, 0.671, 0.008], ["Ga", 0.8348, 0.1627, 0.0005], ["N", 0.1577, 0.6556, 0.0138], ["N", 0.3327, 0.9975, 0.015], ["N", 0.1677, 0.1688, 0.0128], ["N", 0.3348, 0.4985, 0.0138], ["N", 0.5027, 0.833, 0.0134], ["N", 0.5034, 0.3355, 0.0139], ["N", 0.6672, 0.6745, 0.0136], ["N", 0.8363, 0.997, 0.0128], ["N", 0.6648, 0.1674, 0.0111], ["N", 0.8277, 0.5033, 0.0152], ["N", 0.0032, 0.8341, 0.0144], ["N", 0.0005, 0.3316, 0.0141], ["Ga", 0.1651, 0.6646, 0.0552], ["Ga", 0.3343, 0.0008, 0.0554], ["Ga", 0.1671, 0.1672, 0.0542], ["Ga", 0.3331, 0.4988, 0.0551], ["Ga", 0.5019, 0.8343, 0.0546], ["Ga", 0.5007, 0.3332, 0.0545], ["Ga", 0.6646, 0.6684, 0.0554], ["Ga", 0.8334, 0.9987, 0.054], ["Ga", 0.6659, 0.1672, 0.0537], ["Ga", 0.8318, 0.4983, 0.0562], ["Ga", 0.002, 0.8356, 0.0561], ["Ga", 0.0008, 0.3327, 0.0551], ["N", 0.0, 0.5, 0.0686], ["N", 0.1667, 0.8333, 0.0686], ["N", 0.0, 0.0, 0.0686], ["N", 0.1667, 0.3333, 0.0686], ["N", 0.3333, 0.6667, 0.0686], ["N", 0.3333, 0.1667, 0.0686], ["N", 0.5, 0.5, 0.0686], ["N", 0.6667, 0.8333, 0.0686], ["N", 0.5, 0.0, 0.0686], ["N", 0.6667, 0.3333, 0.0686], ["N", 0.8333, 0.6667, 0.0686], ["N", 0.8333, 0.1667, 0.0686], ["Ga", 0.0, 0.5, 0.1101], ["Ga", 0.1667, 0.8333, 0.1101], ["Ga", 0.0, 0.0, 0.1101], ["Ga", 0.1667, 0.3333, 0.1101], ["Ga", 0.3333, 0.6667, 0.1101], ["Ga", 0.3333, 0.1667, 0.1101], ["Ga", 0.5, 0.5, 0.1101], ["Ga", 0.6667, 0.8333, 0.1101], ["Ga", 0.5, 0.0, 0.1101], ["Ga", 0.6667, 0.3333, 0.1101], ["Ga", 0.8333, 0.6667, 0.1101], ["Ga", 0.8333, 0.1667, 0.1101], ["N", 0.1667, 0.6667, 0.1237], ["N", 0.3333, 1.0, 0.1237], ["N", 0.1667, 0.1667, 0.1237], ["N", 0.3333, 0.5, 0.1237], ["N", 0.5, 0.8333, 0.1237], ["N", 0.5, 0.3333, 0.1237], ["N", 0.6667, 0.6667, 0.1237], ["N", 0.8333, 1.0, 0.1237], ["N", 0.6667, 0.1667, 0.1237], ["N", 0.8333, 0.5, 0.1237], ["N", 0.0, 0.8333, 0.1237], ["N", 1.0, 0.3333, 0.1237], ["Ga", 0.1667, 0.6667, 0.1652], ["Ga", 0.3333, 1.0, 0.1652], ["Ga", 0.1667, 0.1667, 0.1652], ["Ga", 0.3333, 0.5, 0.1652], ["Ga", 0.5, 0.8333, 0.1652], ["Ga", 0.5, 0.3333, 0.1652], ["Ga", 0.6667, 0.6667, 0.1652], ["Ga", 0.8333, 1.0, 0.1652], ["Ga", 0.6667, 0.1667, 0.1652], ["Ga", 0.8333, 0.5, 0.1652], ["Ga", 0.0, 0.8333, 0.1652], ["Ga", 1.0, 0.3333, 0.1652], ["N", 0.0, 0.5, 0.1788], ["N", 0.1667, 0.8333, 0.1788], ["N", 0.0, 0.0, 0.1788], ["N", 0.1667, 0.3333, 0.1788], ["N", 0.3333, 0.6667, 0.1788], ["N", 0.3333, 0.1667, 0.1788], ["N", 0.5, 0.5, 0.1788], ["N", 0.6667, 0.8333, 0.1788], ["N", 0.5, 0.0, 0.1788], ["N", 0.6667, 0.3333, 0.1788], ["N", 0.8333, 0.6667, 0.1788], ["N", 0.8333, 0.1667, 0.1788], ["Ga", 0.0, 0.5, 0.2203], ["Ga", 0.1667, 0.8333, 0.2203], ["Ga", 0.0, 0.0, 0.2203], ["Ga", 0.1667, 0.3333, 0.2203], ["Ga", 0.3333, 0.6667, 0.2203], ["Ga", 0.3333, 0.1667, 0.2203], ["Ga", 0.5, 0.5, 0.2203], ["Ga", 0.6667, 0.8333, 0.2203], ["Ga", 0.5, 0.0, 0.2203], ["Ga", 0.6667, 0.3333, 0.2203], ["Ga", 0.8333, 0.6667, 0.2203], ["Ga", 0.8333, 0.1667, 0.2203], ["N", 0.1667, 0.6667, 0.2339], ["N", 0.3333, 1.0, 0.2339], ["N", 0.1667, 0.1667, 0.2339], ["N", 0.3333, 0.5, 0.2339], ["N", 0.5, 0.8333, 0.2339], ["N", 0.5, 0.3333, 0.2339], ["N", 0.6667, 0.6667, 0.2339], ["N", 0.8333, 1.0, 0.2339], ["N", 0.6667, 0.1667, 0.2339], ["N", 0.8333, 0.5, 0.2339], ["N", 0.0, 0.8333, 0.2339], ["N", 1.0, 0.3333, 0.2339], ["H", 0.3333, 1.0, 0.2555], ["H", 0.1667, 0.1667, 0.2555], ["H", 0.3333, 0.5, 0.2555], ["H", 0.5, 0.8333, 0.2555], ["H", 0.6667, 0.6667, 0.2555], ["H", 0.6667, 0.1667, 0.2555], ["H", 0.8333, 0.5, 0.2555], ["H", 0.0, 0.8333, 0.2555], ["H", 1.0, 0.3333, 0.2555], ["Si", 0.5665, 0.449, 0.9398], ["O", 0.4241, 0.3325, 0.823], ["O", 0.2537, 0.6801, 0.8722], ["O", 0.6611, 0.3575, 0.6323], ["Si", 0.9026, 0.3437, 0.7464], ["Si", 0.3359, 0.9011, 0.6548], ["O", 0.3046, 0.9836, 0.8633], ["O", 0.5294, 0.9122, 0.8914], ["Mg", 0.3482, 0.1687, 0.6999], ["O", 0.5947, 0.342, 0.9591], ["Mg", 0.0289, 0.1694, 0.7781], ["O", 0.4522, 0.67, 0.9064], ["Mg", 0.633, 0.83, 0.9158], ["O", 0.2952, 0.8572, 0.816], ["O", 0.9411, 0.644, 0.7722], ["O", 0.2123, 0.449, 0.908], ["O", 0.7124, 0.7054, 0.7747], ["O", 0.9187, 0.0943, 0.668], ["O", 0.6687, 0.584, 0.7078], ["O", 0.87, 0.4763, 0.8847], ["Mg", 0.119, 0.946, 0.6657], ["Si", 0.3145, 0.0976, 0.8869], ["Mg", 0.3598, 0.7978, 0.7826], ["Mg", 0.4933, 0.1498, 0.94], ["Si", 0.0659, 0.9861, 0.7282], ["O", 0.904, 0.2504, 0.7729], ["O", 0.8173, 0.4707, 0.679], ["O", 0.2888, 0.7809, 0.9189], ["O", 0.4726, 0.1609, 0.8993], ["O", 0.7551, 0.0514, 0.728], ["O", 0.6989, 0.3994, 0.8238], ["O", 0.4539, 0.9621, 0.9608], ["O", 0.9934, 0.8967, 0.6987], ["O", 0.546, 0.8168, 0.7775], ["O", 0.7764, 0.1315, 0.6295], ["Si", 0.5631, 0.6452, 0.7116], ["O", 0.9533, 0.8609, 0.7501], ["O", 0.9854, 0.683, 0.9157], ["Mg", 0.8283, 0.0638, 0.8432], ["O", 0.5298, 0.5417, 0.9627], ["Si", 0.5875, 0.2269, 0.7548], ["O", 0.2594, 0.6018, 0.8036], ["O", 0.5107, 0.4781, 0.6318], ["O", 0.4789, 0.132, 0.8217], ["O", 0.7555, 0.3455, 0.7443], ["O", 0.4993, 0.329, 0.6774], ["Mg", 0.3439, 0.4146, 0.8827], ["O", 0.4648, 0.9706, 0.6333], ["O", 0.009, 0.6442, 0.7177], ["O", 0.6651, 0.8109, 0.7069], ["O", 0.0044, 0.9077, 0.862], ["Si", 0.8415, 0.835, 0.8743], ["O", 0.1977, 0.0349, 0.8202], ["O", 0.8144, 0.6325, 0.6349], ["O", 0.8653, 0.1654, 0.9618], ["O", 0.1226, 0.2854, 0.6326], ["O", 0.1822, 0.3442, 0.7967], ["Si", 0.0327, 0.965, 0.8298], ["O", 0.0155, 0.1029, 0.827], ["O", 0.0411, 0.4942, 0.7566], ["Si", 0.5016, 0.3342, 0.6442], ["O", 0.1794, 0.1553, 0.6766], ["Mg", 0.3143, 0.9064, 0.7225], ["O", 0.048, 0.1743, 0.9216], ["O", 0.3343, 0.6792, 0.9634], ["O", 0.1778, 0.8077, 0.9638], ["Si", 0.8167, 0.4922, 0.6456], ["O", 0.0539, 0.1218, 0.7367], ["Si", 0.3192, 0.8114, 0.9519], ["Mg", 0.8849, 0.0086, 0.9402], ["Mg", 0.06, 0.4382, 0.7957], ["O", 0.512, 0.2229, 0.7252], ["Mg", 0.1881, 0.6698, 0.8341], ["O", 0.7061, 0.8627, 0.6359], ["O", 0.0229, 0.9763, 0.9604], ["O", 0.8499, 0.9841, 0.782], ["Mg", 0.0074, 0.4945, 0.6915], ["Si", 0.627, 0.9391, 0.7093], ["O", 0.4866, 0.6063, 0.7418], ["Si", 0.0775, 0.1527, 0.6525], ["Si", 0.3216, 0.6218, 0.6672], ["O", 0.5506, 0.3114, 0.7779], ["O", 0.3136, 0.9882, 0.6799], ["O", 0.4293, 0.3959, 0.9201], ["O", 0.4766, 0.8894, 0.7206], ["Si", 0.0561, 0.6504, 0.751], ["O", 0.7551, 0.8733, 0.8529], ["O", 0.9909, 0.5165, 0.8256], ["Si", 0.8347, 0.2795, 0.9452], ["Mg", 0.0767, 0.8589, 0.9344], ["Mg", 0.8585, 0.5695, 0.8076], ["O", 0.1867, 0.8478, 0.6365], ["O", 0.2073, 0.0153, 0.9127], ["Si", 0.7607, 0.0184, 0.6521], ["Mg", 0.37, 0.538, 0.9385], ["Mg", 0.8727, 0.7113, 0.7162], ["O", 0.454, 0.609, 0.6837], ["O", 0.379, 0.1961, 0.6299], ["Mg", 0.0783, 0.5715, 0.8997], ["O", 0.6931, 0.8676, 0.9568], ["Mg", 0.6209, 0.1184, 0.8869], ["Mg", 0.5812, 0.664, 0.6493], ["O", 0.1871, 0.3671, 0.9598], ["O", 0.1728, 0.5039, 0.6758], ["Si", 0.5508, 0.6751, 0.7733], ["O", 0.8279, 0.8843, 0.9063], ["O", 0.3862, 0.6403, 0.6344], ["O", 0.9464, 0.4827, 0.6325], ["O", 0.3309, 0.7717, 0.6721], ["Mg", 0.1959, 0.1453, 0.9384], ["O", 0.7965, 0.6696, 0.8755], ["O", 0.6524, 0.9974, 0.6765], ["O", 0.9376, 0.834, 0.8081], ["O", 0.5707, 0.087, 0.7675], ["O", 0.6954, 0.1962, 0.9276], ["Si", 0.3117, 0.4884, 0.8114], ["Mg", 0.6982, 0.0176, 0.7681], ["O", 0.0408, 0.0121, 0.6331], ["Si", 0.8373, 0.5889, 0.8994], ["O", 0.4641, 0.5584, 0.7965], ["Mg", 0.8275, 0.3732, 0.8491], ["Si", 0.8621, 0.8464, 0.7788], ["O", 0.2188, 0.7683, 0.7538], ["Mg", 0.6529, 0.3929, 0.7054], ["O", 0.7114, 0.5395, 0.9228], ["O", 0.9798, 0.3785, 0.9274], ["O", 0.2936, 0.4513, 0.8448], ["Si", 0.1007, 0.3329, 0.9287], ["Si", 0.3853, 0.7633, 0.8933], ["Si", 0.3262, 0.003, 0.8293], ["Mg", 0.9368, 0.1495, 0.7099], ["O", 0.3346, 0.1474, 0.9624], ["O", 0.9463, 0.3264, 0.7148], ["O", 0.2248, 0.0221, 0.7295], ["O", 0.8487, 0.3886, 0.9706], ["O", 0.7696, 0.1832, 0.8587], ["Mg", 0.2342, 0.2427, 0.8343], ["O", 0.2778, 0.212, 0.8741], ["Si", 0.5384, 0.2992, 0.8125]]}, "definitions": "The barrier for holes is the channel's valence edge less the insulator's, and that for electrons is the insulator's conduction edge less the channel's. By our own rule, the glass's valence edge passes over one filled level for every 20 anions, which in oxides usually puts it 0.2 to 0.7 eV under the highest, and with nitrogen can put it further. Its conduction edge passes over up to as many empty levels that are spread over fewer than ten atoms.", "run_times": ["r²SCAN and HSE06 on the channel's crystal (4 atoms): 11 s on 16 vCPUs (Intel Xeon).", "melt, quench and vibrations of the glass with PET-MAD, 6 runs (120 atoms): 3,242 to 4,259 s each on 4 vCPUs (AMD EPYC).", "r²SCAN relaxation of the glass in the DFT code, 6 runs (120 atoms): 161 to 710 s each on 16 vCPUs (Intel Xeon).", "levels of the glass in the DFT code, once with HSE06 and twice with dielectric-dependent PBE0, 6 runs (120 atoms): 285 to 844 s each on 16 vCPUs (AMD EPYC, Intel Xeon).", "melt and quench of the insulator on the channel with PET-MAD, 10 runs (307 atoms): 911 to 2,134 s each on 16 vCPUs (AMD EPYC, Intel Xeon).", "r²SCAN relaxation of the stack in the DFT code, 10 runs (397 atoms): 292 to 1,177 s each on 16 vCPUs (AMD EPYC, Intel Xeon)."]}